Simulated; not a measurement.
{"formula": "Ca4AuZn3", "space_group": "Pmm2", "property": "optical response and colour of a metal", "method": {"name": "r²SCAN", "program": "dft", "known_error": "In our tests on 21 metals, its reflectance near 633 nm missed the measured one by 4 percentage points in the median, but by 19 to 28 in copper, TiN and AuAl₂, and in an earlier test by 38 in VN."}, "notes": ["The spectrum is that of independent particles, without local fields or spin–orbit coupling. The free electrons' damping isn't calculated, but taken as 0.1 eV. The transitions between bands are smeared by 0.1 eV, and their lifetimes, which would smooth peaks and dips, are left out.", "A reflectance is a flat surface's at normal incidence, and the colour is that of its mirror reflection in daylight. They and ε are means over polarisations. The film is free-standing and has that mean ε, and the sunlight is AM1.5G. The sphere is far smaller than the wavelength, and a value for a range is a mean over photon energy.", "The lowest plasmon is taken as the first energy at which ε₁ rises through zero with an ε₂ under 2, or under 5 if that zero is sharp. The strongest peak of energy loss can lie far higher."], "structure": {"cell": {"a": 4.237, "b": 4.393, "c": 11.143}, "sites": [["Ca", "1a", 0, 0, 0], ["Ca", "1b", 0, 0.5, 0.2941], ["Ca", "1c", 0.5, 0, 0.5078], ["Ca", "1d", 0.5, 0.5, 0.7927], ["Au", "1a", 0, 0, 0.7164], ["Zn", "1b", 0, 0.5, 0.5841], ["Zn", "1c", 0.5, 0, 0.2104], ["Zn", "1d", 0.5, 0.5, 0.0871]], "relaxed_in": "r²SCAN", "starting_structure": "a calculated one from the Alexandria database"}, "values": {"unscreened_plasma_energy_of_free_electrons_eV": 4.55, "least_unscreened_plasma_energy_over_polarisations_eV": 3.31, "polarisation_of_plasmon_and_onset": "along b", "lowest_plasmon_eV": 4.05, "interband_onset_eV": null, "width_of_clear_window_above_plasmon_eV": 0.0, "reflectance_percent": {"450 nm": 59, "550 nm": 67, "633 nm": 76, "650 nm": 76}, "permittivity_at_633_nm": {"ε1": -11, "ε2": 7.3}, "interband_ε2": {"0.5 eV": 67, "0.75 eV": 40, "1 eV": 22, "1.25 eV": 18, "1.5 eV": 14, "2 eV": 6.5, "3 eV": 3.8, "5 eV": 3.6}, "plasmonic_quality_−ε1/ε2_at_633_nm": 1.6, "colour_CIELAB": {"L*": 86, "a*": 4, "b*": 8, "C*": 9}, "sunlight_absorbed_by_an_opaque_piece_percent": 27, "daylight_through_a_10_nm_film_percent": 50, "width_of_hyperbolic_range_eV": 0.0, "absorption_of_a_small_sphere_in_water_um2_per_um3": {"400 to 700 nm": 43, "700 to 1350 nm": 4.4}, "mean_interband_ε2_from_800_to_2500_nm": 29}, "ground_state": {"method": "r²SCAN", "program": "dft", "energy_above_hull_meV_per_atom": 20, "magnetic_order": "none"}, "notes_on_the_results": {"notes": ["The free electrons' plasma energy is 4.55 eV (4.4 along a, 5.6 along b and 3.3 along c). The plasmon is given for light polarised along b, where the crystal conducts best. With the transitions between bands, the lowest plasmon lies at 4.05 eV, where that polarisation's ε₁ rises through zero and ε₂, with the free electrons' part, is 2.0. By axis, the lowest plasmons are: 3.90 eV along a, 4.05 eV along b and none under 8 eV (a zero at 4.53 eV is too damped) along c.", "Up to 8 eV, the mean ε₂ of the transitions between bands has a local peak of 4.4 at 5.7 eV. For light polarised along b, the ε₂ of the transitions between bands is already over 1 at 0.3 eV, the lowest energy that is looked at, so no onset is given. It is over 1 at the plasmon, so no clear window, in which it would stay under 1, opens there.", "At 633 nm, depending on the polarisation, it reflects 73% along a, 81% along b and 73% along c, a contrast of 9 points by the unrounded values.", "Between 0.5 and 5 eV, a small sphere of it in water absorbs with its most prominent peak at 3.56 eV, where its cross-section for each volume is 115 μm² per μm³ and ε is −2.2 + 2.1i for the polarisation that absorbs most. The sphere's plasmon needs ε₁ near −3.5 and a small ε₂.", "From 5.10 eV to 5.90 eV, ε₁ is negative for one polarisation and positive for another, and that is the widest of several such stretches. But to count as hyperbolic it has to be larger in size than ε₂ in both, and no such range is 0.05 eV wide. Within that stretch it comes nearest at 5.58 eV, where ε is 0.31 + 3.9i along a, −0.45 + 4.3i along b and 0.52 + 5.0i along c."]}, "run_times": {"this_property": ["r²SCAN single point with independent-particle optics (8 atoms, 288 k-points, 144-point k-mesh for the optics, 130 bands, k·p interpolation between the k-points): 96 s on 4 vCPUs (AMD EPYC)."]}}